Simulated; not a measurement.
{"formula": "TlCrCl3", "space_group": "Pnma", "property": "orbital make-up of the electronic states", "method": {"name": "r²SCAN+U+rVV10 (U = 1 eV on Cr), with Löwdin's projections of the states", "program": "our DFT code", "known_error": "In our tests on eleven compounds of Cr to Ni, VASP's U, which acts on other orbitals than our DFT code's, gave the d states 1 to 9 points more of the valence edge, in one made the lowest empty state another band's, and moved the d states' centre up by up to 0.4 eV and the anion's p down by up to 0.6 in the five where those were compared, while another choice of orbitals often changes a share by 10 to 60% of itself."}, "notes": ["Our DFT code projects the states on free atoms' orbitals, made orthogonal by Löwdin's method, and our own script averages over energy, so counts and shares are approximate.", "A shell's centre is the mean energy of the middle 80% of its filled states, over all its element's atoms, and its marks are the means around their 10% and 90% points. Its count includes its share of the bonds, so a formally empty shell has one too.", "Energies are from the valence-band top, and states are counted down to −17 eV. A shell may have gaps between its marks, so its centre is a mean and needn't be a level. Weight in a distant band can pull a mark far out, and the centre too.", "The U lowers the filled states of the shell that it acts on and raises the empty ones, so these figures depend on its size.", "The shares of the highest filled and the lowest empty state are means over any states that are degenerate with them. Those within 0.3 eV can differ, since a flatter band nearby can outweigh that state.", "The rest of the states lies in shells that aren't named, such as most elements' outer s, or in no orbital, as between the atoms. Most metals' empty p shells aren't projected on, so their neighbours' counts and shares take in part of that weight.", "These states are calculated without spin–orbit coupling, which would split Tl 6p.", "The remaining notes are on the crystal's structure and ground state.", "In our tests on five chlorides and bromides, the gap in r²SCAN with a U was up to 1.5 eV too narrow.", "r²SCAN+U+rVV10 can choose the wrong magnetic order, or give one to a crystal that really has none."], "caution": "The crystal's structure or ground state is in some doubt; see the notes after the results.", "structure": {"cell": {"a": 8.75, "b": 3.901, "c": 14.256}, "sites": [["Tl", "4c", 0.0604, 0.25, 0.1708], ["Cr", "4c", 0.3413, 0.25, 0.9494], ["Cl", "4c", 0.2282, 0.25, 0.7994], ["Cl", "4c", 0.3247, 0.25, 0.5035], ["Cl", "4c", 0.468, 0.25, 0.0991]], "relaxed_in": "r²SCAN+U+rVV10 (U = 1 eV on Cr)", "starting_structure": "a guess, made by putting other elements into another crystal's structure, and relaxing or resizing it with learned potentials"}, "values": {"filled_shells": {"Tl 6s": {"electrons_per_atom": 1.9, "centre_eV": -4.52, "lower_mark_eV": -6.4, "upper_mark_eV": -2.0}, "Tl 6p": {"electrons_per_atom": 0.8, "centre_eV": null, "lower_mark_eV": null, "upper_mark_eV": -2.6}, "Cr 3d": {"electrons_per_atom": 4.6, "centre_eV": -2.13, "lower_mark_eV": -4.9, "upper_mark_eV": -0.4}, "Cl 3p": {"electrons_per_atom": 5.5, "centre_eV": -3.95, "lower_mark_eV": -5.6, "upper_mark_eV": -2.4}}, "shares_within_0.3_eV_of_the_valence_band_top_percent": {"Cr 3d": 68, "Cl 3p": 27, "Tl 6p": 1, "Tl 6s": 1, "the rest": 4}, "shares_within_0.3_eV_of_the_conduction_band_bottom_percent": {"Cr 3d": 70, "Cl 3p": 20, "Tl 6p": 3, "the rest": 6}, "shares_of_the_highest_filled_state_percent": {"Cr 3d": 65, "Cl 3p": 33, "the rest": 1}, "shares_of_the_lowest_empty_state_percent": {"Cr 3d": 69, "Cl 3p": 14, "Tl 6p": 8, "the rest": 9}}, "ground_state": {"method": "r²SCAN+U+rVV10", "program": "our DFT code", "energy_above_hull_meV_per_atom": 12, "magnetic_order": "antiferromagnetic"}, "notes_on_the_results": {"notes": ["Part of Tl 6p lies far down, among the s bands, which pull its lower mark down to −16.1 eV, and can pull its centre too, which comes out at −6.73 eV, so neither is given as a value.", "The remaining notes are on the crystal's structure and ground state.", "The crystal lies 12 meV per atom above another structure of this formula, one from our own calculations in space group P2_1/c.", "The electrons with a U may settle in several states, and this is the lowest that a search found in this cell."]}, "run_times": {"this_property": ["Our DFT code, r²SCAN+U+rVV10 single point with density of states (20 atoms, 63 k-points, 392-point k-mesh for the density of states, spin-polarised): 4.7 min on 16 vCPUs (Intel Xeon)."]}}